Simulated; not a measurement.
{"formula": "Rb2CoCl4", "space_group": "Pnma", "property": "surface energy and band edges", "of": {"face": "(1 0 1)", "termination": "2 Cl, with Rb at 0.13 Å beneath it as cut"}, "method": {"name": "r²SCAN+U+rVV10 (U = 2.3 eV on Co) on a slab, with HSE06 for the band edges that are marked so", "program": "dft", "known_error": "Magnets with a gap are untested, and on ten faces of other crystals ionisation energies were on average 0.8 eV too low in r²SCAN and 0.4 eV off in HSE06, and up to 1.7 and 1.1 too low. No slab in those tests had a U."}, "notes": ["The slab was started in the crystal's magnetic order, and no other was tried at the face.", "The band edges are the crystal's own, and leave out the face's states in the gap.", "The moments are sizes, for each element's outermost atoms, however deep those lie. Each is within a sphere whose radius is about 0.4 of its atom's shortest bond, so a change in that bond at the face changes the value by that alone.", "The cut breaks 16.3 Rb–Cl (3.29 to 3.66 Å) bonds per nm², for the two new faces together.", "In the slab's middle, the orbitals that have a U started from the crystal's own filling. Near its faces they went on from a thinner slab's, which had started from that too. The free atoms were slightly shaken. The outer ions' other fillings weren't searched, and one may lie lower.", "The slab is bare and stoichiometric. A learned potential (PET-OMat) chose its cut and starting positions, from which r²SCAN+U+rVV10 relaxed it, with its middle held. A reconstruction may have been missed.", "The remaining notes are on the crystal's structure and ground state.", "In our tests on five chlorides and bromides, the gap in r²SCAN with a U was up to 1.5 eV too narrow.", "r²SCAN+U+rVV10 can choose the wrong magnetic order, or give one to a crystal that really has none."], "caution": "Some of these results are doubtful; see the notes after them.", "values": {"surface_energy_J_per_m2": 0.26, "ionisation_energy_eV": 6.37, "electron_affinity_eV": 2.84, "ionisation_energy_hse06_eV": 6.85, "electron_affinity_hse06_eV": 2.31, "gap_at_face_eV": 2.87, "filled_surface_states_above_valence_top_eV": 0.52, "empty_surface_states_below_conduction_bottom_eV": 0.15, "tensile_surface_stress_averaged_over_directions_N_per_m": 0.0, "outer_atoms_move_out_from_slab_middle_A": {"Cl": 0.0}, "moment_within_spheres_of_topmost_atoms_μB": {"Co": 2.56}, "their_moment_within_spheres_in_the_crystal_μB": {"Co": 2.56}}, "structure": {"cell": {"a": 9.249, "b": 7.089, "c": 12.511}, "sites": [["Rb", "4c", 0.019, 0.25, 0.1742], ["Rb", "4c", 0.3724, 0.25, 0.9132], ["Co", "4c", 0.2747, 0.25, 0.5755], ["Cl", "4c", 0.1839, 0.25, 0.4068], ["Cl", "4c", 0.5186, 0.25, 0.5914], ["Cl", "8d", 0.1767, -0.0064, 0.6539]], "relaxed_in": "r²SCAN+U+rVV10 (U = 2.3 eV on Co)", "starting_structure": "a measured one from the Crystallography Open Database", "slab": {"atoms": 84, "thickness_A": 22.3, "surface_cell": {"a": 7.09, "b": 15.56, "gamma": 90.0}}}, "ground_state": {"method": "r²SCAN+U+rVV10", "program": "dft", "energy_above_hull_meV_per_atom": 1, "magnetic_order": "ferrimagnetic", "kind_of_order_is_decided_in_this_method": false}, "notes_on_the_results": {"notes": ["In HSE06 the crystal and the slab may have their open shells in different states, so its band edges are less sure.", "Another cut of this face, which the learned potential puts about as low or lower, wasn't calculated to the end or failed a check.", "The remaining notes are on the crystal's structure and ground state.", "An atom of Co has a shortest bond of 2.26 Å, against 2.08 in the starting structure.", "The magnetic order is undecided, since the lowest states are too close to rank with confidence.", "The gap depends on the order: in r²SCAN+U+rVV10 and on the same k-points, another state, with opposed spins and no net moment, has a gap that is 0.07 eV wider."]}, "run_times": {"this_property": ["The learned potential PET-OMat, first guess at the structure, which DFT may not use (28 atoms): 8 s on 4 vCPUs (Intel Xeon).", "The learned potential PET-OMat, screening and relaxations of candidate slabs, 4 runs: from 2.4 min (at most 96 atoms, 1 face) to 7.5 min (at most 96 atoms, 13 faces) on 16 vCPUs, summing to 16 min.", "r²SCAN+U+rVV10 relaxation in a fixed cell, 10 runs (spin-polarised): from 47 s (28 atoms, 18 k-points, 4 steps) to 5.6 min (84 atoms, 6 k-points, cell with vacuum, 9 steps) on 16 vCPUs, summing to 24 min.", "r²SCAN+U+rVV10 single point, 12 runs (spin-polarised): from 16 s (28 atoms, 4 k-points, cell with vacuum) to 2.8 min (56 atoms, 6 k-points, cell with vacuum) on 16 vCPUs, summing to 17 min.", "r²SCAN+U+rVV10 single point with band energies, 5 runs (spin-polarised): from 12 s (28 atoms, 8 k-points, bands at 1 k-point) to 12 min (84 atoms, 6 k-points, bands at 17 k-points, cell with vacuum) on 16 vCPUs, summing to 21 min.", "HSE06 single point with band energies (28 atoms, 8 k-points, bands at 1 k-point, spin-polarised): 66 s on 32 vCPUs (Intel Xeon).", "HSE06 single point (28 atoms, 4 k-points, spin-polarised, cell with vacuum): 12 min on 16 vCPUs (AMD EPYC).", "HSE06 single point (56 atoms, 2 k-points, spin-polarised, cell with vacuum): 39 min on 32 vCPUs (Intel Xeon).", "Together these used 45 vCPU-hours.", "These runs were for 4 cuts of its faces together."]}}